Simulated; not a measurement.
{"formula": "La3YO6", "space_group": "Ia-3", "property": "point defect", "of": {"defect": "interstitial H"}, "method": {"name": "r²SCAN supercell at one k-point, searched from several starting structures in PBEsol, corrected for its size, and set against HSE06's band edges, with the energies of the states that are stable or nearly so from a larger supercell of 160 atoms", "program": "VASP 6.6.1, with our DFT code for the band edges and the permittivity, and pydefect 0.10.1 for the correction", "known_error": "Hydrogen's levels were 0.07 eV from measured ones on average in eight semiconductors, though in wide gaps it came out deep where a shallow state is also seen; formation energies were 0.5 eV off for Schottky and Frenkel pairs, nearly all in halides, and a like calculation of neutral oxygen vacancies was 0.8 eV off; those tests had no larger supercell."}, "notes": ["Only its likeliest places were calculated, so a lower one may have been missed. Only the nearest neighbours are listed, so longer bonds may be left out. HSE06 often makes so wide a gap too narrow, by a few tenths of an eV or, in the widest, by over 2 eV, so levels may lie further from one edge or both than is given, and one just inside the true gap may be missed. The edges' error also passes into the formation energies of charged states, and of those with a shallow or localised carrier.", "The remaining notes are on the crystal's structure and ground state.", "The gap in r²SCAN is typically 20 to 30% too narrow, by our tests."], "caution": "Some of these results are doubtful; see the notes after them.", "values": {"host_band_gap_eV": 4.52, "stable_charges": [1, -1], "further_charges_may_be_stable": true, "transition_levels": [{"charges": "+1/-1", "above_valence_band_eV": 2.95, "below_conduction_band_eV": 1.57}], "formation_energy_with_fermi_level_at_valence_band_top_eV": {"+1": -1.87, "-1": 4.03}, "formation_energy_with_fermi_level_in_mid_gap_eV": 0.39, "growth_for_these_energies": {"favours_the_defect": "most", "chemical_potentials_from_elements_at_0_K_eV": {"H": -0.71}, "in_equilibrium_with": ["H₂ gas at 1000 K and 1 bar"]}}, "structure": {"cell": {"a": 11.192}, "sites": [["La", "24d", 0.2815, 0, 0.25], ["Y", "8a", 0, 0, 0], ["O", "48e", 0.0954, 0.1343, 0.6266]], "relaxed_in": "r²SCAN", "starting_structure": "an ordered model of a disordered alloy, made by putting other elements into a structure from the Materials Project or the Crystallography Open Database and relaxing it with the learned potential PET-OMat"}, "ground_state": {"method": "r²SCAN", "program": "our DFT code", "energy_above_hull_meV_per_atom": 23, "magnetic_order": "none"}, "notes_on_the_results": {"notes": ["Charges from +1 to −1 were calculated, in a supercell of 80 atoms whose images lie 11.2 Å apart. There, at one mean-value k-point, away from Γ, VASP relaxed 14 defect structures with PBEsol, and then, with r²SCAN, the best at each charge that the defect held. A relaxation stops, often at its first step in the second functional, once it is predicted to gain under 4 meV more in the first or 8 meV in the second, and that gain is counted. One that runs out of steps may have up to 50 meV left. The size correction (after Kumagai and Oba) uses a static permittivity of 16.4.", "Aligned by the mean electrostatic potential, HSE06's valence-band top lies 0.69 eV below r²SCAN's, and its conduction-band bottom 0.33 eV above r²SCAN's, whose gap is 3.50 eV with the supercell's settings. Unless it is said below, a deep level stays put while those edges move, so its depth changes by that edge's shift.", "With r²SCAN, VASP also relaxed the states that are stable or nearly so in a larger supercell, of 160 atoms whose images lie 15.8 Å apart, and corrected them likewise. That changed their energies by −0.01 eV at +1 and −0.04 eV at −1. The results include those changes, while the structures and any other state's energy are the first cell's. Counting from the valence-band top, the first cell alone gave (+1/−1) unsettled at 2.96 eV.", "The level (+1/−1) is where those two charges cross, but the charge 0 may be stable between them, since the search for a trapped electron found only one that has at most a quarter of its orbital on any one atom, and whose depth this method can't give. Such a carrier can still be a small polaron that one atom shares with its neighbours. By r²SCAN or r²SCAN+rVV10, with the self-interaction taken out, most that we examined had over two thirds of their orbital on seven atoms. The charge of −1 may not be stable at all, since the state at a charge of 0 may lie lower.", "At a charge of +1, it has 1 O at 0.98 Å. At a charge of −1, it has 1 Y at 2.40 Å, 3 La at 2.45 Å and 6 O at 2.70 to 2.73 Å.", "Much of the conduction-band bottom lies on La, whose 4f levels r²SCAN misplaces, so the defect's levels are less sure than usual.", "These further numbers aren't settled. A state at a charge of 0 isn't counted, since a carrier might trap itself more deeply. If it is counted, then by r²SCAN's own states, at +1, 0 and −1, the metastable (+1/0) lies 0.37 eV below the conduction-band bottom. At a charge of 0 the search for a trapped electron found one that is bound by 0.49 eV, but only 18% of it lies on its leading atom. The distortion that traps the electron costs 0.84 eV, so that its light would peak at 3.20 eV.", "H₂ is taken as no richer than at 1000 K and 1 bar, and all else is at 0 K. Steam and hydrogen's other gaseous compounds are counted only as solids at 0 K, so in a crystal that hydrogen reduces easily the true formation energy is higher. With the Fermi level less than 1.87 eV above the valence-band top, or less than 0.50 eV below the conduction-band bottom, its energy is below zero, so it would form until it had pushed the Fermi level back.", "The remaining notes are on the crystal's structure and ground state.", "Another structure of this formula, one built by analogy in space group R-3, lies 20 meV per atom below the crystal."]}, "run_times": {"this_property": ["Our DFT code, r²SCAN single point (40 atoms, 3×3×3 k-mesh): 16 s on 4 vCPUs (AMD EPYC).", "Our DFT code, HSE06 single point with band energies (40 atoms, 2×2×2 k-mesh, bands at 1 k-point): 2.9 min on 16 vCPUs (AMD EPYC).", "Our DFT code, r²SCAN single point with band energies (40 atoms, 3×3×3 k-mesh, bands at 4 k-points): 8 s on 16 vCPUs (AMD EPYC).", "Our DFT code, r²SCAN DFPT Γ-point phonons, permittivity and Born charges with their ground state (40 atoms, 3×3×3 k-mesh, further k-points of its own for the field's response): 2.1 min on 16 vCPUs (AMD EPYC).", "pydefect, finite-size charge corrections, 24 runs: 2 to 8 s each on 4 vCPUs, summing to 89 s.", "Its runs, timed or not, include those on the perfect crystal, and any on an element, but not those behind its hull of competing phases."]}}